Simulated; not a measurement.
{"formula": "Cs5PtSb2", "space_group": "R-3m", "property": "orbital make-up of the electronic states", "method": {"name": "r²SCAN+rVV10, with Löwdin's projections of the states", "program": "our DFT code", "known_error": "In our tests on 61 crystals, our DFT code and VASP agreed within 0.05 eV on a centre and 1 point on a share nine times in ten, but another choice of orbitals often changes a share by 10 to 60% of itself, and typically moves a centre by 0.1 eV, or by 0.3 for an early metal's d and 0.7 for a metal's p."}, "notes": ["Our DFT code projects the states on free atoms' orbitals, made orthogonal by Löwdin's method, and our own script averages over energy, so counts and shares are approximate.", "A shell's centre is the mean energy of the middle 80% of its filled states, over all its element's atoms, and its marks are the means around their 10% and 90% points. Its count includes its share of the bonds, so a formally empty shell has one too.", "Energies are from the Fermi level, and states are counted down to −12 eV, or −17 for Cs 5p, Sb 5s and Sb 5p. A shell may have gaps between its marks, so its centre is a mean and needn't be a level. Weight in a distant band can pull a mark far out, and the centre too.", "Densities of states are of both spins, and are converged to about 5%, except beside narrow peaks and in dips. Those at the Fermi level are averaged over about 0.1 eV, so beside a steep edge they take in its tail.", "The empty d shell of Cs isn't projected on, though those of Ca, Sr and Ba are. So the other atoms' figures take in part of that weight, and can read up to about a fifth higher than they would beside one of those three.", "The rest of the states lies in shells that aren't named, such as most elements' outer s, or in no orbital, as between the atoms. Most metals' empty p shells aren't projected on, so their neighbours' counts and shares take in part of that weight.", "These states are calculated without spin–orbit coupling, which would split Cs 5p, Pt 5d and Sb 5p.", "The remaining notes are on the crystal's structure and ground state.", "r²SCAN+rVV10 can give a metal moments that are too large, or that the real one lacks, and can choose the wrong order."], "caution": "The crystal's structure or ground state is in some doubt; see the notes after the results.", "values": {"filled_shells": {"Cs 5p": {"electrons_per_atom": 5.9, "centre_eV": -10.2, "lower_mark_eV": -11.0, "upper_mark_eV": -9.7}, "Pt 5d": {"electrons_per_atom": 9.3, "centre_eV": -2.07, "lower_mark_eV": -3.0, "upper_mark_eV": -1.1}, "Sb 5s": {"electrons_per_atom": 1.8, "centre_eV": -8.29, "lower_mark_eV": -9.5, "upper_mark_eV": -6.7}, "Sb 5p": {"electrons_per_atom": 4.4, "centre_eV": -1.35, "lower_mark_eV": -3.2, "upper_mark_eV": -0.3}}, "states_at_the_fermi_level_per_eV_per_atom": 0.56, "mean_states_per_eV_per_atom_in_ranges_from_the_fermi_level": {"−1.5 to 0 eV": 0.73, "−0.3 to 0 eV": 0.72, "0 to 0.3 eV": 0.41, "0 to 1.5 eV": 0.11}, "shares_at_the_fermi_level_percent": {"Sb 5p": 56, "Pt 5d": 26, "the rest": 18}, "states_at_the_fermi_level_per_eV_per_atom_of_its_element": {"Pt 5d": 1.16, "Sb 5s": 0.004, "Sb 5p": 1.25}}, "structure": {"cell": {"a": 6.338, "c": 29.467}, "sites": [["Cs", "3a", 0, 0, 0], ["Cs", "6c", 0, 0, 0.1429], ["Cs", "6c", 0, 0, 0.2807], ["Pt", "3b", 0, 0, 0.5], ["Sb", "6c", 0, 0, 0.4124]], "relaxed_in": "r²SCAN+rVV10", "starting_structure": "a calculated one from the Open Quantum Materials Database"}, "ground_state": {"method": "r²SCAN+rVV10", "program": "our DFT code", "energy_above_hull_meV_per_atom": 15, "magnetic_order": "ferromagnetic", "kind_of_order_is_decided_in_this_method": false}, "notes_on_the_results": {"notes": ["Within 1.5 eV of the Fermi level the density of states, per eV and atom and averaged over about 0.1 eV, is highest (1.47) at −1.05 eV. It stays above half of that from −1.33 to −0.88 eV. Unaveraged, it is under 0.002, as in a gap or a very light band, from about +0.39 to +1.14 eV.", "The remaining notes are on the crystal's structure and ground state.", "The magnetic order is undecided, since the lowest states are too close to rank with confidence.", "Spin–orbit coupling takes the ground state's density of states at the Fermi level from 0.56 to 0.27 per eV per atom. So large a change may come from a sharp peak, and is then unreliable."]}, "run_times": {"this_property": ["Our DFT code, r²SCAN+rVV10 single point with density of states (8 atoms, 7×7×7 k-mesh, 12×12×12 k-mesh for the density of states, spin-polarised): 80 s on 16 vCPUs (Intel Xeon)."]}}